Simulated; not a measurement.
{"formula": "RbSb", "space_group": "P2_12_12_1", "property": "the gap and the moments in HISS, a hybrid with two range separations", "method": {"name": "a middle-range hybrid, starting from the crystal as relaxed in r²SCAN+rVV10", "program": "dft", "run_in": "HISS", "in_general": "HISS has exact exchange only at middle range (Lucero et al., 2012). Spin–orbit coupling and zero-point motion are left out. Allowing for those, in our tests it usually beat HSE06 in main-group semiconductors above 1.5 eV (tetrahedral ones mostly within 0.3), copper and silver halides, and wide-gap ionic crystals, though there it stays too narrow. Narrower gaps were too wide, and transition-metal oxides' by up to 3 eV. The DFT code gives the levels and the moments, and our own scripts find the band edges among them.", "caveats": ["The authors of HISS fitted its three parameters partly to the band gaps of a small set of solids, and this crystal may have been among them."]}, "notes": ["The DFT code calculated the crystal as relaxed in r²SCAN+rVV10, with no atom moved, in HISS, which has exact exchange only at middle range, on PBE: at most 36%, where two electrons are 0.8 Å apart, and none where they meet or are far apart."], "values": {"band_gap_by_HISS_in_eV": 1.27, "excess_of_the_least_direct_gap_over_the_band_gap_by_HISS_in_eV": 0}, "structure": {"cell": {"a": 7.188, "b": 7.288, "c": 12.781}, "sites": [["Rb", "4a", 0.0909, 0.101, 0.4177], ["Rb", "4a", 0.1756, 0.3388, 0.7844], ["Sb", "4a", 0.0891, 0.554, 0.533], ["Sb", "4a", 0.177, 0.1694, 0.1214]], "relaxed_in": "r²SCAN+rVV10", "starting_structure": "a measured one from the Crystallography Open Database"}, "notes_on_the_results": {"notes": ["Band gap (HISS): 1.27 eV, direct, at Γ. r²SCAN+rVV10's own gap is 0.84 eV, and direct."]}, "run_times": {"this_calculation": ["HISS single point with band energies (16 atoms, 24 k-points, bands at 2 k-points): 2.9 min on 32 vCPUs (Intel Xeon)."]}}